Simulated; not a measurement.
{"formula": "VNi2Pt2", "space_group": "C2/m", "property": "magnetic ordering temperature, exchange couplings and magnons", "method": {"name": "r²SCAN linear response, with a classical Monte Carlo", "program": "The DFT code and UppASD 6.0.2"}, "notes": ["The spins are turned slightly, with all the electrons free to relax, and the energy is mapped on E = −Σ J e·e over pairs of unit vectors, so a positive J favours parallel spins.", "The response is on a k-mesh of 1,617 points, with 62 empty bands and a smearing of 0.1 eV.", "The model leaves out anisotropy, which can hold a collinear order against a small gain.", "The Curie–Weiss temperature is much rougher than an ordering temperature, and can have the wrong sign where couplings compete.", "A coupling's neighbours are the number of such pairs that an atom of its first site has, on average.", "The values leave out spin–orbit coupling."], "caution": "Some of these results are doubtful; see the notes after them.", "values": {"curie_temperature_K": null, "mean_field_temperature_K": null, "curie_weiss_temperature_K": 7.5, "model_keeps_the_order": false, "magnon_bandwidth_meV": null, "mean_spins_with_what_they_induce_μB": {"V": 0.78}, "chief_couplings": [{"pair": "V–V", "distance_Å": 3.68, "neighbours": 2, "J_meV": -0.07}, {"pair": "V–V", "distance_Å": 4.58, "neighbours": 4, "J_meV": -0.28}, {"pair": "V–V", "distance_Å": 4.58, "neighbours": 4, "J_meV": 0.15}, {"pair": "V–V", "distance_Å": 5.86, "neighbours": 2, "J_meV": -0.47}, {"pair": "V–V", "distance_Å": 6.92, "neighbours": 8, "J_meV": 0.1}, {"pair": "V–V", "distance_Å": 6.92, "neighbours": 4, "J_meV": 0.03}, {"pair": "V–V", "distance_Å": 7.04, "neighbours": 4, "J_meV": 0.15}, {"pair": "V–V", "distance_Å": 9.17, "neighbours": 4, "J_meV": 0.1}]}, "structure": {"cell": {"a": 8.368, "b": 3.678, "c": 5.855, "beta": 134.2}, "sites": [["V", "2a", 0, 0, 0], ["Ni", "4i", 0.2021, 0, 0.8136], ["Pt", "4i", 0.4076, 0, 0.6149]], "relaxed_in": "r²SCAN", "starting_structure": "a calculated one from the Alexandria database"}, "ground_state": {"method": "r²SCAN", "program": "dft", "energy_above_hull_meV_per_atom": 68, "magnetic_order": "ferrimagnetic"}, "notes_on_the_results": {"notes": ["In this calculation it is a metal. The moment on Ni (0.50 μB) counts as induced, and not as a spin.", "All of one atom's couplings add up to: V +1.95 meV. The model fades them out between 7 and 14 Å, and each sum is of the faded ones, though the chief couplings are given whole. Couplings that aren't listed change these sums markedly.", "Cooled in UppASD, the model ends in a spiral or canted state, 0.38 meV per spin below this order. That gain is 27.8% of the cooled state's energy. In that state the V–V pairs at 4.58 Å that are parallel in this order have a mean cosine of 0.00, and the V–V pairs at 5.86 Å that are parallel in this order have a mean cosine of −1.00.", "In a classical Monte Carlo (UppASD) the cooled state orders at 7.5 K, against 10 K in mean field. Since that state isn't the collinear order that was calculated, neither of its temperatures is given as a value. Couplings from small turns may not hold so far from the calculated order, so they suggest only that turning some spins would lower it. Moments this small change their size as they turn, which the model leaves out, so the temperatures may be wrong by a factor of two or more.", "The remaining notes are on the crystal's structure and ground state.", "DFT often gives a metal weak moments that the real one lacks, so this one's may not be real."]}, "run_times": {"this_property": ["r²SCAN single point (5 atoms, 256 k-points, spin-polarised, light settings): 9 s on 4 vCPUs (Intel Xeon).", "r²SCAN single point with exchange couplings (5 atoms, 1,617 k-points, spin-polarised): 21 min on 16 vCPUs (AMD EPYC).", "UppASD, classical Heisenberg Monte Carlo temperature scan with the model's ground state (1 spin and 99 couplings per cell, supercells of some thousands of spins): 61 s on 16 vCPUs (AMD EPYC).", "Together these used 5.9 vCPU-hours."]}}